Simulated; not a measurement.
{"material": "amorphous Ge₃₈Sb₆Te₂₉Se₂₇", "family": "selector and phase-change alloys", "design": {"base": "Ge", "second": "Te", "second_percent": 29, "third": "Se", "third_percent": 27, "fourth": "Sb", "fourth_percent": 6}, "nominal_atomic_percent": {"Ge": 38.0, "Sb": 6.0, "Se": 27.0, "Te": 29.0}, "method": "One cell of this glass, which learned potentials quenched from the melt and DFT then relaxed. One cell's values scatter about the glass's. The melts were cooled under a load, which was chosen to bring six trial glasses near their measured densities. So fast a quench leaves more disorder than a real glass has, and the composition may really crystallise or unmix. VASP then calculated the cells in r²SCAN+rVV10 at one k-point, without spin. A cell counts as relaxed if no force is over 0.15 eV/Å. A learned potential proposes how the ions follow a strain or a field, and directions in which it slides are pinned. That can leave one cell's modulus a fifth too high. The moduli are Voigt's averages, an upper bound. Neighbours are counted within 0.4 Å of the sum of their covalent radii but not across four-membered rings, and their means are over the atoms. The mean bond length averages each kind of bond's median. The formation energy is from the elements' crystals and molecules, whose runs had their own cutoff and k-meshes, with no correction. The electrons' responses are plain r²SCAN's. The spectrum is of independent electrons on a finer mesh, with the empty bands raised by HSE06's shift. Tauc's line is fitted where α is 100,000 to 400,000 per cm. The index is at 1550 nm, from that spectrum alone. The index leaves out the defects' absorption, below the Tauc gap or under 0.25 eV in r²SCAN. A nearly gapless cell's index can be a fifth from the others'.", "check_against_measurements": {"summary": "Against measurements on chalcogenide films and glasses, this method's mean error, and its root-mean-square error in a change, were: density 3% low and 4% (32 cases, and 1 with no value); Young's modulus 14% low and 20% (32 cases); index 7% high and 11% (18 cases); dielectric constant κ 4% high and 24% (8 cases, and 2 with no value); Tauc gap 22% low and 29% (27 cases). Over amorphous materials of all sorts, they were 1% high and 2% for 50 bond lengths, and 1% high and 13% for 53 coordination numbers. Between like materials the Tauc gap did no better than predicting no change. There were too few cases to judge dielectric constant κ. No formation energy or thermal conductivity was compared.", "properties": {"density": {"bar": "met", "least_change_taken_as_resolved": "10%"}, "Young's modulus": {"bar": "missed, with an error in a change of 20%, against a bar of 13% and 44% for predicting no change", "least_change_taken_as_resolved": "22%"}, "refractive index": {"bar": "missed, with an error in a change of 11%, against a bar of 3.5% and 22% for predicting no change", "least_change_taken_as_resolved": "13%"}, "mean bond length": {"bar": "missed, with an error in a change of 2.7% among films, against a bar of 2% and 22% for predicting no change", "least_change_taken_as_resolved": "4%"}, "mean coordination number": {"bar": "missed, with an error in a change of 13% (15% among films), against a bar of 10% and 69% for predicting no change", "least_change_taken_as_resolved": "17%"}}, "failed": {"Tauc gap, between like materials": "an error in a change of 29%, against a bar of 9% and 24% for predicting no change"}}, "atoms_in_the_cell": {"Ge": 38, "Sb": 6, "Se": 27, "Te": 29}, "density_g_per_cm3": 5.148, "youngs_modulus_gpa": 26.34, "mean_coordination": 2.86, "mean_bond_length_angstrom": 2.579, "formation_energy_ev_per_atom": -0.05, "bulk_modulus_gpa": 18.645, "shear_modulus_gpa": 10.415, "failures": [], "structure_from_the_learned_potential": {"cubic_cell_side_angstrom": 14.369, "positions_angstrom": {"Ge": [[4.614, 9.527, 0.582], [6.159, 5.104, 8.063], [3.912, 5.609, 3.142], [5.177, 10.067, 4.185], [6.258, 5.741, 14.076], [10.42, 5.966, 8.358], [10.661, 2.097, 9.645], [7.453, 2.507, 6.261], [8.459, 8.27, 0.748], [2.293, 7.406, 5.373], [13.932, 7.161, 7.163], [5.555, 11.877, 7.033], [8.719, 13.146, 9.045], [9.994, 13.004, 13.12], [14.365, 13.58, 4.312], [7.715, 12.197, 1.733], [12.49, 0.917, 0.733], [0.528, 8.196, 14.266], [7.726, 7.952, 6.479], [3.938, 3.454, 14.095], [11.669, 1.293, 3.101], [10.414, 4.919, 0.041], [4.535, 11.64, 12.108], [12.805, 2.676, 6.618], [6.982, 10.211, 0.38], [6.3, 13.168, 5.015], [13.611, 9.737, 3.882], [10.802, 8.883, 6.385], [2.711, 5.56, 13.849], [13.62, 2.527, 12.295], [8.553, 12.328, 4.117], [2.127, 12.318, 9.598], [4.948, 0.78, 8.297], [8.196, 4.814, 2.698], [13.355, 10.986, 11.093], [8.475, 1.471, 1.259], [3.372, 4.016, 10.511], [1.02, 2.918, 3.929]], "Sb": [[11.761, 12.873, 7.682], [2.602, 1.26, 2.358], [11.027, 9.252, 1.044], [1.903, 0.119, 11.149], [12.604, 14.066, 12.695], [12.185, 7.62, 11.742]], "Se": [[13.198, 3.145, 0.296], [0.044, 11.502, 8.886], [12.675, 6.944, 14.228], [10.107, 6.665, 5.887], [10.6, 11.837, 9.791], [12.431, 8.778, 8.097], [2.252, 1.757, 14.216], [6.654, 2.876, 8.693], [11.303, 10.144, 4.411], [3.417, 11.449, 14.214], [3.3, 10.431, 10.47], [11.994, 13.784, 4.539], [10.377, 5.833, 2.34], [0.132, 8.801, 11.503], [10.162, 12.002, 1.143], [5.136, 3.296, 12.016], [0.415, 14.023, 2.012], [9.281, 1.535, 3.505], [9.41, 13.953, 6.948], [4.548, 12.276, 3.659], [1.622, 8.199, 7.587], [4.962, 9.58, 6.533], [6.828, 6.868, 1.941], [8.115, 3.661, 0.346], [10.157, 1.076, 14.012], [8.994, 9.92, 7.386], [6.677, 11.875, 9.141]], "Te": [[4.97, 3.247, 2.112], [3.935, 6.049, 9.04], [1.231, 4.991, 11.766], [11.369, 3.802, 11.429], [8.691, 0.743, 10.733], [0.481, 12.412, 12.953], [12.794, 3.635, 3.854], [6.52, 4.975, 5.481], [12.838, 0.745, 9.104], [0.777, 11.278, 5.296], [13.999, 7.162, 4.483], [6.542, 14.311, 0.607], [8.536, 6.785, 12.947], [5.131, 1.13, 5.465], [2.587, 4.561, 5.343], [1.458, 5.745, 1.701], [10.763, 9.91, 12.693], [3.188, 13.001, 7.329], [4.644, 14.191, 11.657], [14.053, 10.383, 1.374], [13.96, 4.729, 8.065], [1.045, 1.063, 5.839], [3.394, 8.838, 2.776], [2.616, 2.109, 8.856], [4.262, 7.61, 13.101], [7.736, 9.698, 3.828], [10.109, 3.414, 7.428], [6.923, 10.629, 12.194], [7.839, 6.774, 9.1]]}}, "structure_relaxed_by_dft": {"cubic_cell_side_angstrom": 14.435, "positions_angstrom": {"Ge": [[4.562, 9.558, 0.543], [6.112, 5.082, 8.025], [4.079, 5.534, 3.121], [5.205, 10.086, 4.16], [6.391, 5.57, 14.237], [10.463, 6.059, 8.417], [10.751, 2.071, 9.857], [7.54, 2.442, 6.285], [8.396, 8.306, 0.618], [2.177, 7.353, 5.202], [13.978, 7.356, 7.102], [5.548, 11.976, 7.008], [8.741, 13.234, 9.106], [10.108, 13.054, 13.137], [14.361, 13.742, 4.382], [7.747, 12.234, 1.659], [12.616, 0.891, 1.019], [0.705, 8.365, 14.293], [7.703, 7.946, 6.469], [3.947, 3.384, 14.169], [11.521, 1.309, 3.309], [10.758, 5.112, 0.011], [4.596, 11.749, 12.093], [12.706, 2.821, 6.726], [6.918, 10.252, 0.343], [6.309, 13.205, 4.965], [13.652, 9.844, 3.82], [10.772, 8.934, 6.359], [2.855, 5.574, 13.935], [13.703, 2.559, 12.618], [8.583, 12.418, 4.049], [2.155, 12.426, 9.575], [4.929, 0.782, 8.322], [8.564, 5.009, 2.782], [13.446, 11.091, 11.269], [8.438, 1.434, 1.221], [3.385, 3.993, 10.592], [0.898, 3.125, 3.637]], "Sb": [[11.855, 12.897, 7.839], [2.685, 1.267, 2.531], [10.895, 9.256, 1.06], [1.93, 0.169, 11.156], [12.699, 14.249, 12.933], [12.539, 7.534, 11.778]], "Se": [[13.233, 3.17, 0.564], [0.051, 11.522, 9.027], [13.246, 6.64, 14.093], [10.099, 6.687, 5.911], [10.531, 11.855, 9.876], [12.468, 8.977, 8.016], [2.259, 1.734, 14.355], [6.627, 2.863, 8.702], [11.308, 10.154, 4.352], [3.444, 11.527, 14.183], [3.419, 10.573, 10.382], [11.984, 13.798, 4.645], [10.631, 6.239, 2.198], [0.329, 8.959, 11.7], [10.214, 11.951, 1.092], [5.174, 3.253, 12.063], [0.374, 14.158, 2.077], [9.081, 1.154, 3.496], [9.553, 14.026, 7.043], [4.552, 12.285, 3.598], [1.663, 8.309, 7.417], [5.009, 9.658, 6.543], [6.936, 6.861, 1.961], [8.434, 3.752, 0.495], [10.19, 0.957, 14.183], [8.952, 9.939, 7.384], [6.649, 12.053, 9.133]], "Te": [[5.103, 3.129, 2.06], [3.906, 6.014, 9.082], [1.308, 4.997, 11.9], [11.394, 3.779, 11.653], [8.712, 0.731, 10.863], [0.518, 12.585, 13.027], [11.962, 3.726, 4.293], [6.607, 4.92, 5.462], [12.916, 0.633, 9.375], [0.742, 11.395, 5.294], [13.938, 7.226, 4.424], [6.529, 14.323, 0.475], [8.567, 6.699, 12.974], [5.189, 1.128, 5.443], [2.639, 4.598, 5.286], [1.605, 5.686, 1.73], [10.82, 9.615, 12.681], [3.131, 13.108, 7.25], [4.686, 14.317, 11.658], [14.04, 10.502, 1.307], [13.851, 4.94, 8.032], [0.92, 1.268, 5.748], [3.423, 8.734, 2.798], [2.594, 2.147, 8.851], [4.396, 7.598, 13.141], [7.762, 9.728, 3.795], [10.104, 3.434, 7.686], [6.96, 10.656, 12.208], [7.784, 6.746, 9.106]]}}, "run_times": ["melt and quench on a learned NEP in LAMMPS, and an anneal on PET-MAD-S 1.6, 6 runs (100 atoms): 890 to 923 s each on 4 vCPUs (AMD EPYC).", "r²SCAN+rVV10 relaxation in VASP, 6 runs (100 atoms): 385 to 837 s each on 16 vCPUs (AMD EPYC, Intel Xeon).", "r²SCAN response to a field in VASP, 3 runs (100 atoms): 1,259 to 3,010 s each on 16 vCPUs (AMD EPYC, Intel Xeon).", "r²SCAN+rVV10 force constants in VASP, 3 runs (100 atoms): 415 to 658 s each on 16 vCPUs (AMD EPYC, Intel Xeon).", "r²SCAN+rVV10 elastic constants in VASP, 6 runs (100 atoms): 646 to 972 s each on 16 vCPUs (AMD EPYC, Intel Xeon).", "HSE06 levels in VASP, 4 runs (100 atoms): 211 to 248 s each on 16 vCPUs (AMD EPYC, Intel Xeon).", "r²SCAN optical spectrum in VASP, 4 runs (100 atoms): 418 to 793 s each on 16 vCPUs (AMD EPYC, Intel Xeon).", "r²SCAN response to a field in VASP, with no result: 63 s on 16 vCPUs (Intel Xeon)."]}